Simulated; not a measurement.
{"formula": "CoNi9Pt2", "space_group": "P4/mmm", "property": "electric field gradients and quadrupole couplings", "method": {"name": "r²SCAN", "program": "our DFT code", "known_error": "These runs use our DFT code's usual PAW data, as the ground state did."}, "notes": ["The gradients are for atoms at rest. Vzz is the tensor's principal value of largest size. A coupling is the size of eQVzz/h, for the isotope's tabulated quadrupole moment Q (Stone, IAEA, INDC(NDS)-0833, 2021). A site's number counts its element's sites in the structure's order.", "Spin–orbit coupling is left out, which can move the gradients at and beside Pt. In our tests it moved some heavy elements' by next to nothing, and Bi's in Bi₂Se₃ by over half.", "We haven't compared a gradient at Pt with measurement, so the known error doesn't cover it.", "The gradients are those of the magnetic state, whose order, uneven filling of the orbitals or slight distortion can give a site a gradient or an asymmetry that the structure's symmetry forbids. Where it makes a site's atoms differ, the largest is given. An NQR line leaves out the hyperfine field of that order, which would split it.", "The remaining notes are on the crystal's structure and ground state.", "r²SCAN puts the magnetic metals Cr, Fe and Co too low in energy beside many of their compounds, so one that has been made can seem unstable, most of all where that element is among its competing phases.", "r²SCAN can give a metal moments that are too large, or that the real one lacks, and can choose the wrong order."], "caution": "Some of these results are doubtful; see the notes after them.", "values": {"sites": {"Co": {"Vzz_1e21_V_per_m2": 4.68, "asymmetry": 0.0, "isotope": "59Co", "quadrupole_coupling_size_MHz": 47.5, "highest_NQR_line_MHz": 10.2}, "Ni1": {"Vzz_1e21_V_per_m2": 1.84, "asymmetry": 0.0, "isotope": "61Ni", "quadrupole_coupling_size_MHz": 7.19, "highest_NQR_line_MHz": 3.6}, "Ni2": {"Vzz_1e21_V_per_m2": null}, "Ni3": {"Vzz_1e21_V_per_m2": 0.74, "asymmetry": 0.0, "isotope": "61Ni", "quadrupole_coupling_size_MHz": 2.89, "highest_NQR_line_MHz": 1.45}, "Ni4": {"Vzz_1e21_V_per_m2": -1.03, "asymmetry": 0.89, "isotope": "61Ni", "quadrupole_coupling_size_MHz": 4.04, "highest_NQR_line_MHz": 2.27}, "Pt": {"Vzz_1e21_V_per_m2": 0.19, "asymmetry": 0.0, "Vzz_axis": "along c"}}}, "structure": {"cell": {"a": 3.603, "c": 10.601}, "sites": [["Co", "1a", 0, 0, 0], ["Ni", "1c", 0.5, 0.5, 0], ["Ni", "2e", 0, 0.5, 0.5], ["Ni", "2h", 0.5, 0.5, 0.3277], ["Ni", "4i", 0, 0.5, 0.1555], ["Pt", "2g", 0, 0, 0.3289]], "relaxed_in": "r²SCAN", "starting_structure": "a calculated one from the Alexandria database"}, "ground_state": {"method": "r²SCAN", "program": "our DFT code", "energy_above_hull_meV_per_atom": 9, "magnetic_order": "ferromagnetic"}, "notes_on_the_results": {"notes": ["In 10²¹ V/m², Vzz comes out as −0.48 (asymmetry 0.79) at Ni2. That isn't given as a value, since it changes much with the k-points.", "At Pt, a coarser mesh of k-points changes the gradient by 14%.", "By Löwdin's projections in our DFT code, Pt's d orbitals hold 9.08 electrons, and dxy + dx²−y² − (dxz + dyz)/2 − dz² is +0.01, with z along the axis of Vzz. These counts move charge from anions to cations, so they compare only between sites with like neighbours, and to about 0.03 electron. A positive imbalance makes Vzz more positive, but uneven p orbitals, which aren't counted, often outweigh it.", "The gradient at Pt is what is left of large parts that cancel.", "The gradient at Ni1, Ni3 and Ni4 is less sure than the known error says. In our repeats of gradients over 0.3 × 10²¹ V/m² that passed our other checks, our DFT code's and VASP's sizes differed by over a quarter at 17 of 48 sites of Ni, against 4% of the sites of most other elements.", "At Co, Ni1, Ni3 and Ni4, a coarser mesh of k-points may change the gradient by up to a quarter, or by 0.04 × 10²¹ V/m² where it is small.", "Where the asymmetry is near 1, Vzz's sign and axis say little."]}, "run_times": {"this_property": ["Our DFT code, r²SCAN single point with electric field gradients (12 atoms, 1,296 k-points, spin-polarised): 34 s on 16 vCPUs (Intel Xeon).", "Our DFT code, r²SCAN single point with electric field gradients on a coarser k-mesh as a check (12 atoms, 600 k-points, spin-polarised): 2.4 min on 4 vCPUs (Intel Xeon).", "Our DFT code, r²SCAN single point (12 atoms, 784 k-points, spin-polarised): 61 s on 16 vCPUs (AMD EPYC).", "Together these used 35 vCPU-minutes."]}}